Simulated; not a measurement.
{"formula": "CsGeI3", "space_group": "R3m", "property": "relaxed structure and ground state", "method": {"name": "PBE", "program": "dft", "in_general": "The crystal is relaxed with density functional theory in a plane-wave PAW code, using PBE, a GGA functional, with spin. DFT starts from a learned potential's guess (PET-MAD or PET-OMat) where that lies near the starting structure, and from the starting structure too where the guess goes far. A few collinear magnetic orders are tried wherever a moment survives, and the relaxation keeps the starting symmetry unless such an order lowers it. All this is at 0 K, for perfectly ordered crystals, without zero-point energy, spin–orbit coupling, a Hubbard U or long-range dispersion forces.", "caveats": ["Spin–orbit coupling, which is left out, may narrow this gap. In our tests on 207 iodides, pooled over methods from PBE and r²SCAN to hybrids and G₀W₀, it took 0.2 eV off the gap in the median, and up to 0.5."]}, "values": {"volume_Å3_per_atom": 45.77, "density_g_per_cm3": 4.25, "formation_energy_eV_per_atom": -0.852, "band_gap_eV": 1.09, "least_direct_gap_eV": 1.09, "magnetic_order": "none"}, "structure": {"cell": {"a": 8.513, "c": 10.94}, "sites": [["Cs", "3a", 0, 0, 0], ["Ge", "3a", 0, 0, 0.4706], ["I", "9b", 0.1643, 0.8357, 0.3449]], "relaxed_in": "PBE", "starting_structure": "a measured one from the Crystallography Open Database", "before_relaxation": {"space_group": "R3m", "cell": {"a": 8.358, "c": 10.61}, "sites": [["Cs", "3a", 0, 0, 0], ["Ge", "3a", 0, 0, 0.4706], ["I", "9b", 0.1639, 0.8361, 0.3391]]}}, "measured": ["Measured at an unlisted temperature: a = 8.358 Å and c = 10.610 Å (Stoumpos et al., Journal of the American Chemical Society, 2015; COD 4123710). The relaxed volume is 7.0% larger. In the measured cell, the relaxed fractional coordinates put every atom within 0.04 Å of its measured place."], "notes_on_the_results": {"notes": ["Relaxed CsGeI₃: space group R3m, 5 atoms in the primitive cell, 45.77 Å³ per atom, 4.25 g/cm³", "Neighbours: Cs has 12 I (6 at 4.26, 3 at 4.31 and 3 at 4.48 Å) [CsI₁₂ cuboctahedron]. Ge has 6 I (3 at 2.79 and 3 at 3.37 Å) [GeI₃ trigonal pyramid]. I has 2 Ge at 2.79 and 3.37 Å (167° apart) and 4 Cs (2 at 4.26, 1 at 4.31 and 1 at 4.48 Å).", "Formation energy: −0.852 eV per atom, from bcc Cs (space group Im-3m), Ge (space group Fd-3m) and solid I₂ (space group Cmce).", "Magnetism: no moments survive from a start with parallel spins.", "Band gap (PBE): 1.09 eV, direct, at the zone-boundary point k = (0, 0, 1.5). Spin–orbit coupling, which is left out, may narrow this gap. In our tests on 207 iodides, pooled over methods from PBE and r²SCAN to hybrids and G₀W₀, it took 0.2 eV off the gap in the median, and up to 0.5. Here k is in the reciprocal axes of the conventional cell."]}, "run_times": {"this_calculation": ["PBE single point (5 atoms, 54 k-points, spin-polarised): 12 s on 4 vCPUs (Intel Xeon).", "PBE relaxation, 2 runs (5 atoms): 66 s (108 k-points, 11 steps) and 93 s (196 k-points, 9 steps) on 4 vCPUs (Intel Xeon).", "PBE single point with band energies, 2 runs (5 atoms, 54 k-points): 6 s (bands at 3 k-points) and 9 s (bands at 35 k-points) on 4 vCPUs.", "Together these used 12 vCPU-minutes."]}}